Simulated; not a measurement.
{"title": "Selective deposition: binding and first reactions of pyridine on amorphous SiO₂ with 4.1 OH per nm²", "notation": "py is pyridine.", "series": [{"series": "Selective deposition: pyridine on each surface", "what_changes": "the surface"}, {"series": "Selective deposition: each inhibitor on amorphous SiO₂ with 4.1 OH per nm²", "what_changes": "the inhibitor"}], "method": {"slab": "The slab was cut from a glass that the learned potential PET-MAD-S 1.6 quenched from the melt, and that r²SCAN+rVV10 relaxed to zero stress. Its lower part is held, and the cut bonds there are capped with H or OH. That potential chose which silanols to condense, and annealed the top, and r²SCAN+rVV10 then chose among several forms. For this record DFT relaxed all but the 34 held atoms of the slab's 101 (Si₂₉H₁₂O₆₀), in a periodic cell of 12.05 by 12.04 Å at 91° (1.45 nm²) that is 30 Å high.", "dft": "Plane-wave PAW DFT, with a cutoff of 540 eV (around which the plane waves fade out), the Γ point alone, Gaussian smearing of 0.01 eV and a dipole correction. Each gas is one molecule in a box, at the same cutoff. Structures were converged on r²SCAN+rVV10's own forces, to 0.03 eV/Å unless a doubt says otherwise, by our optimiser, in which a learned potential only chooses the next point. Each energy is then a single point with a search for lower electronic states, magnetic ones included. The values in HSE06-D3(BJ), optB88-vdW, rev-vdW-DF2 and ωB97M-V are such single points on r²SCAN+rVV10's structures, and not those methods' own minima or saddles.", "search_for_poses": "Poses of the whole molecule were proposed by the learned potential PET-MAD-S 1.6.0 and another learned potential, from 240 starts and by brief heating. DFT relaxed 6 of the lowest. The bound state is the lowest that stayed whole, of those and of the reactions' own starts, and a lower one may exist.", "search_for_reactions": "None of the sorts of reaction that we search suits this molecule and face, so only its binding was calculated. That doesn't show that it can't react.", "states": "All of these are r²SCAN+rVV10's, unless a key names another method. An atom's number is its place in the cell, and a bonded neighbour is any atom within about 1.3 times the sum of the covalent radii, which at a saddle can be a mere contact. An imaginary wavenumber is from DFT's curvature along a direction that the optimiser's model gave, so its size is a lower limit. A slab's gap and edges are those of the whole thin slab at its k-points, surface states and underside included, so they aren't the material's own. Where a molecule has no bound empty level, its LUMO is a state of its box. The dipole is the whole cell's, and is positive where its positive end is on top. Positions are those of the molecule and the atoms that hold it, with the vacuum along +z."}, "known_errors": ["This method's transition states missed our check against measurements: r²SCAN+rVV10 put 18 of 19, mostly of small molecules on silicon and metals, lower against the gas than experiments do, and was off by 0.38 eV on average (76% of their mean size, or 3.7 decades in a rate at 250 °C), and rev-vdW-DF2 by 0.30 eV (59%). A second check judged r²SCAN+rVV10's mean errors by pass marks that we fixed beforehand. Its measurements are mostly of small molecules, and its desorptions mostly of weakly bound ones, near 200 K. The 55 free-energy barriers to desorption from metals were 22% off, mostly too high, which passes, but is no better than guessing one value for all (rev-vdW-DF2 was 30% off, mostly too low, and misses). Without Au and Ag r²SCAN+rVV10's error is 32%, which would miss. The 31 on bare oxides and graphite were 18% off, which passes (rev-vdW-DF2 was 29% off, and misses). The 20 prefactors of desorption were 1.5 decades off, mostly too high, which only just passes, but is no better than guessing one value for all. The 16 free-energy barriers to a first reaction on metals were 26% off, mostly too low, which misses (rev-vdW-DF2 was 26% off, mostly too low, and misses). The 14 free-energy barriers to a layer's decomposition on metals were 51% off, mostly too high, which misses, and is no better than guessing one value for all (rev-vdW-DF2 was 50% off, and misses). The worst was four times too high, in a perfect layer that left its fragments no free site, and 3 more layers gave no value. The 10 chances that a precursor reacts at a collision were 4.2 decades off, too high in 8, which misses, and is no better than guessing one value for all (rev-vdW-DF2 was 4.0 decades off, too high in 8, and misses). About half of those references are our estimates from the dose that saturates a face, whereas the calculation is for its best site. The 12 chances that H₂ or CH₄ reacts at a collision with a metal were 1.6 decades off, too high in 12, which passes (rev-vdW-DF2 was 1.0 decades off, too high in 10, and passes). The 43 full layers' densities were 27% off, which misses. On metals the outcome was right for 42 of 43 molecules that react on heating, and 18 of 27 that leave whole, which misses. Another 5 of its slowest cases hadn't ended. No rate was checked for a precursor of Mo, Ru or Hf, on a native oxide, or for any precursor on a layer.", "In r²SCAN+rVV10, 39 bound states moved by 0.02 eV on average (1% of the binding), and by 0.2 eV at most. The tops of 34 fastest reactions moved by 0.11 eV (11% of the barrier): four were lower by 0.1 to 0.5 eV, and three were higher, the worst by 0.8 and 1.2 eV. Once a slower reaction's top fell by 0.5 eV, which made it the fastest. Both searches share their potentials and their rules for sites, so they can miss the same path.", "Outside the rates, energies are electronic ones, extrapolated to no smearing, with no zero-point, thermal or entropy terms and no spin–orbit coupling. They hold for this slab and coverage, and the slab's size wasn't varied for this case.", "The face is one ideal slab, without steps, defects or impurities other than any that its description names, and it carries one such molecule in each cell.", "These are calculated steps on ideal slabs, and no forecast of whether or where a film grows, even where the methods agree. A rule that we built on such steps called 22 of 50 published cases of selective deposition rightly (44%), where always saying “no selectivity” gets 25.", "The SiO₂ slab isn't in its lowest form. The values here count from the slab as it was prepared, unless they say otherwise."], "doubts": ["This is one patch of 1.5 nm² of one glass, whose sites differ from each other and from other patches'. It has strained small rings, and hollows about 5 Å deep."], "binding": {"value": {"quantity": "adsorption energy, which is negative where it binds. With its sign turned it's the barrier to desorption, if none lies in the way of adsorption", "eV": {"r²SCAN+rVV10": -1.17, "HSE06-D3(BJ)": -1.28, "optB88-vdW": -1.32, "rev-vdW-DF2": -1.15, "ωB97M-V": -1.12}, "agreement": "The slab's 5 methods with dispersion agree on the sign, and span 0.20 eV, or 17% of r²SCAN+rVV10's value."}, "relaxed_poses_above_the_lowest_in_r²SCAN+rVV10_eV": "0.00, 0.00, 0.01, 0.01, 0.42, 0.55. These are the relaxations' own energies, before any search for a lower magnetic state.", "held_by": "1 hydrogen bond between its N and the face's H", "shortest_distances_Å": {"its N to the face's H": 1.55}, "states": {"the surface alone": {"bonded_neighbours_Å": {"O100": "H101 0.96, Si79 1.63", "H101": "O100 0.96"}, "bader_charges_e": {"O100": -1.44, "H101": 0.62}, "gap_eV": {"r²SCAN+rVV10": 6.22, "HSE06-D3(BJ)": 7.34}, "band_edges_from_the_vacuum_eV": {"r²SCAN+rVV10": {"highest_filled": -8.15, "lowest_empty": -1.93}, "HSE06-D3(BJ)": {"highest_filled": -9.09, "lowest_empty": -1.75}}, "dipole_e_Å": -0.49}, "the free molecule": {"bonded_neighbours_Å": {"N105": "C104 1.33, C106 1.33"}, "bader_charges_e": {"N105": -1.24}, "homo_lumo_gap_eV": {"r²SCAN+rVV10": 4.56, "HSE06-D3(BJ)": 5.78}}, "the bound molecule": {"bonded_neighbours_Å": {"O100": "H101 1.04, Si79 1.61", "H101": "O100 1.04", "N105": "C104 1.34, C106 1.34"}, "bader_charges_e": {"O100": -1.52, "H101": 0.64, "N105": -1.32, "sum over the atoms from the gas": 0.1}, "gap_eV": {"r²SCAN+rVV10": 5.05, "HSE06-D3(BJ)": 5.86}, "dipole_e_Å": -0.43}}, "vibrations": {"method": "r²SCAN+rVV10, harmonic, with imaginary wavenumbers written as negative", "moving_atoms": "C5H6N", "zero_point_energy_less_the_reactants_eV": 0.03, "wavenumbers_per_cm": [3194, 3189, 3178, 3166, 3153, 2212, 1638, 1615, 1516, 1487, 1392, 1334, 1285, 1239, 1187, 1126, 1093, 1069, 1057, 1049, 1033, 1007, 975, 906, 774, 726, 665, 643, 416, 390, 127, 92, 64, 55, 43, 29]}, "positions_Å": "Si79 10.99 18.65 14.83; O100 10.93 17.36 15.79; H101 11.82 16.81 15.89; C102 15.90 15.45 16.12; C103 14.94 14.58 15.63; C104 13.63 15.00 15.56; N105 13.25 16.22 15.96; C106 14.18 17.07 16.43; C107 15.52 16.72 16.52; H108 16.94 15.14 16.20; H109 15.21 13.58 15.30; H110 12.84 14.36 15.19; H111 13.82 18.04 16.73; H112 16.24 17.44 16.89"}, "rates": {"about": "Rates are by transition-state theory, from each named method's energies on r²SCAN+rVV10's structures, with a value for each temperature. The spread is the range of the methods' logarithms. rev-vdW-DF2 and optB88-vdW are close kin, so their agreement shows little. Gases are ideal, with their translation, rigid rotation, symmetry number and spin. Calculated vibrations are r²SCAN+rVV10's harmonic ones, of the whole molecule and of the surface's light atoms that it engages. A small imaginary one counts as real, and any under 50 cm⁻¹ is raised to that. Every site is taken to cover 0.2 nm², to match the calculated one, to ignore its neighbours and to trap each molecule that strikes it while it's empty. Desorption follows from that by detailed balance. “At once” marks a constant over kT/h, about 10¹³ s⁻¹, where this theory fails and no spread is given. Tunnelling, other conformers and a weakly bound molecule's free gliding are left out, so the spread isn't the whole error. These are single steps on an ideal face, and not rates of growth.", "celsius": [150, 250, 350, 450], "gas_pressure_Pa": 10, "log10_collisions_with_a_site_per_second": [4.5, 4.4, 4.4, 4.3], "the_whole_molecule": {"vibrations": "calculated", "entropy_of_adsorption_J_per_mol_K_at_250_C_and_1_bar": -164, "desorption": {"log10_prefactor_per_second_at_250_C": 16.7, "arrhenius_activation_energy_eV_at_250_C": {"r²SCAN+rVV10": 1.09, "rev-vdW-DF2": 1.06, "optB88-vdW": 1.23, "HSE06-D3(BJ)": 1.19, "ωB97M-V": 1.04}, "log10_rate_constant_per_second": {"r²SCAN+rVV10": [3.8, 6.3, 7.9, 9.1], "rev-vdW-DF2": [4.1, 6.5, 8.1, 9.3], "optB88-vdW": [2.1, 4.9, 6.8, 8.1], "HSE06-D3(BJ)": [2.5, 5.3, 7.1, 8.4], "ωB97M-V": [4.4, 6.7, 8.3, 9.5], "spread": [2.3, 1.8, 1.5, 1.4]}}, "log10_share_of_sites_taken_if_it_did_not_react": {"r²SCAN+rVV10": [-0.1, -1.9, -3.6, -4.8], "rev-vdW-DF2": [-0.1, -2.1, -3.8, -5.0], "optB88-vdW": [0.0, -0.6, -2.4, -3.8], "HSE06-D3(BJ)": [0.0, -0.9, -2.7, -4.1], "ωB97M-V": [-0.3, -2.3, -4.0, -5.1], "spread": [0.3, 1.7, 1.6, 1.3]}}}, "run_times": ["placing of the adsorbate's starts, by geometry alone: 3 s on 4 vCPUs (AMD EPYC).", "relaxations with a learned potential, and not DFT, 2 runs (112 atoms): 1 to 41 s each on one shared H100.", "anneals by molecular dynamics, and relaxations with a learned potential, and not DFT (112 atoms): 35 s on one shared H100.", "search for poses with the learned potential PET-MAD-S 1.6.0 and D3 (112 atoms): 1,925 s on 16 vCPUs (AMD EPYC).", "r²SCAN+rVV10 relaxation, with the learned potential PET-MAD choosing the steps, 8 runs (101 to 112 atoms): 35 to 77 s each on 16 vCPUs (AMD EPYC).", "r²SCAN+rVV10 single point, with a search for lower electronic states, 3 runs (101 to 112 atoms): 43 to 82 s each on 16 vCPUs (AMD EPYC).", "r²SCAN+rVV10 relaxation of a molecule in the DFT code, with the learned potential PET-MAD choosing the steps (11 atoms): 21 s on 8 vCPUs (AMD EPYC).", "r²SCAN+rVV10 single point of a molecule in the DFT code, with a search for lower electronic states (11 atoms): 37 s on 8 vCPUs (AMD EPYC).", "r²SCAN+rVV10 force constants by finite differences in the DFT code, 2 runs (101 to 112 atoms): 53 to 491 s each on 16 vCPUs (AMD EPYC).", "r²SCAN+rVV10 force constants by finite differences in the DFT code (11 atoms): 182 s on 8 vCPUs (AMD EPYC).", "rev-vdW-DF2 single point, with a search for lower electronic states, 2 runs (101 to 112 atoms): 30 to 40 s each on 16 vCPUs (AMD EPYC).", "optB88-vdW single point, with a search for lower electronic states, 2 runs (101 to 112 atoms): 28 to 40 s each on 16 vCPUs (AMD EPYC).", "HSE06-D3(BJ) single point, with a search for lower electronic states, 2 runs (101 to 112 atoms): 16 s each on one H200.", "ωB97M-V single point, with a search for lower electronic states, 2 runs (101 to 112 atoms): 32 to 37 s each on one H200.", "rev-vdW-DF2 single point of a molecule in the DFT code, with a search for lower electronic states (11 atoms): 18 s on 8 vCPUs (AMD EPYC).", "optB88-vdW single point of a molecule in the DFT code, with a search for lower electronic states (11 atoms): 22 s on 8 vCPUs (AMD EPYC).", "HSE06-D3(BJ) single point of a molecule in the DFT code, with a search for lower electronic states (11 atoms): 22 s on 8 vCPUs (AMD EPYC).", "ωB97M-V single point of a molecule in the DFT code, with a search for lower electronic states (11 atoms): 49 s on 8 vCPUs (AMD EPYC)."]}